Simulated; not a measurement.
{"formula": "Au8Zn", "space_group": "I4/mmm", "property": "optical response and colour of a metal", "method": {"name": "r²SCAN", "program": "dft", "known_error": "In our tests on 21 metals, its reflectance near 633 nm missed the measured one by 4 percentage points in the median, but by 19 to 28 in copper, TiN and AuAl₂, and in an earlier test by 38 in VN."}, "notes": ["The spectrum is that of independent particles, without local fields or spin–orbit coupling. The free electrons' damping isn't calculated, but taken as 0.1 eV. The transitions between bands are smeared by 0.1 eV, and their lifetimes, which would smooth peaks and dips, are left out.", "A reflectance is a flat surface's at normal incidence, and the colour is that of its mirror reflection in daylight. They and ε are means over polarisations. The film is free-standing and has that mean ε, and the sunlight is AM1.5G. The sphere is far smaller than the wavelength, and a value for a range is a mean over photon energy. The dip is the lowest clear local minimum from 390 to 750 nm, and its place is only rough.", "r²SCAN puts the filled d bands of Au too high, so any transitions from them begin too low, in a true metal by some tenths of an eV.", "The lowest plasmon is taken as the first energy at which ε₁ rises through zero with an ε₂ under 2, or under 5 if that zero is sharp."], "values": {"unscreened_plasma_energy_of_free_electrons_eV": 7.79, "least_unscreened_plasma_energy_over_polarisations_eV": 7.73, "polarisation_of_plasmon_and_onset": "none, as they are those of the mean ε", "lowest_plasmon_eV": null, "interband_onset_eV": null, "reflectance_percent": {"450 nm": 39, "550 nm": 72, "633 nm": 88, "650 nm": 89}, "permittivity_at_633_nm": {"ε1": -14, "ε2": 3.5}, "dip_in_reflectance": {"wavelength_nm": 460, "reflectance_percent": 38}, "interband_ε2": {"0.5 eV": 65, "0.75 eV": 21, "1 eV": 11, "1.25 eV": 7.0, "1.5 eV": 4.9, "2 eV": 2.6, "3 eV": 8.5, "5 eV": 4.5}, "plasmonic_quality_−ε1/ε2_at_633_nm": 3.9, "colour_CIELAB": {"L*": 88, "a*": 5, "b*": 31, "C*": 31}, "sunlight_absorbed_by_an_opaque_piece_percent": 20, "daylight_through_a_10_nm_film_percent": 57, "width_of_hyperbolic_range_eV": 0.0, "absorption_of_a_small_sphere_in_water_um2_per_um3": {"400 to 700 nm": 31, "700 to 1350 nm": 1.2}, "mean_interband_ε2_from_800_to_2500_nm": 16}, "structure": {"cell": {"a": 8.802, "c": 3.988}, "sites": [["Au", "8h", 0.3384, 0.3384, 0], ["Au", "8i", 0.3302, 0, 0], ["Zn", "2a", 0, 0, 0]], "relaxed_in": "r²SCAN", "starting_structure": "a guess, made by putting other elements into a known structure and scaling its cell"}, "ground_state": {"method": "r²SCAN", "program": "dft", "energy_above_hull_meV_per_atom": 8, "magnetic_order": "none"}, "notes_on_the_results": {"notes": ["The free electrons' plasma energy is 7.79 eV (7.8 across c and 7.7 along c). The mean ε₁ first rises through zero at 5.19 eV, but with an ε₂ of 4.4 that is too damped to count as a plasmon. With such a loss a zero counts only if its width is under a fifth of its energy, and this one's width is more than that energy. The mean ε has no plasmon up to 22 eV.", "Up to 8 eV, the mean ε₂ of the transitions between bands has a local peak of 8.7 at 3.2 eV. It is already over 1 at 0.3 eV, the lowest energy that is looked at, so no onset is given.", "Between 0.5 and 5 eV, a small sphere of it in water absorbs with its most prominent peak at 2.43 eV, where its cross-section for each volume is 59 μm² per μm³ and ε is −4.0 + 4.1i for the polarisation that absorbs most. By 5 eV that cross-section has risen further, to 78. The sphere's plasmon needs ε₁ near −3.5 and a small ε₂."]}, "run_times": {"this_property": ["r²SCAN single point with independent-particle optics (9 atoms, 375 k-points, 131 bands, k·p interpolation between the k-points): 4.6 min on 4 vCPUs (Intel Xeon)."]}}